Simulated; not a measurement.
{"formula": "MgZn7Se8", "space_group": "F-43m", "property": "a dopant's or impurity's charge states, levels and formation energy", "of": {"defect": "interstitial Al"}, "series": ["Guests between the atoms in MgZn7Se8 (F-43m)", "Al between the atoms in different crystals"], "results": {"r²SCAN": {"method": {"name": "r²SCAN supercell at one k-point, searched from several starting structures in PBEsol, corrected for its size, and set against HSE06's band edges, with the energies of the states that are stable or nearly so from a larger supercell of 128 atoms", "program": "VASP 6.6.1 for the supercells and the alignment of the band edges, and our DFT code for the host's permittivities, gap in HSE06 and competing phases, with our own scripts for the search, the relaxations and the size correction", "known_error": "As it's run here, against 10 measured levels of interstitials (all in Si or Ge), this method was 0.08 eV off on average, or 7% of the gap (18% at worst), where guessing mid-gap is 27% off. Any that it didn't find in the gap (2) count as at its edge. That passed our mark. The tests of the method as it's run here weren't blind: the calculation, and our rules for which values count, were refined after results on those cases had been seen, though nothing was fitted to them. Formation energies were checked only for 8 interstitial 3d metals in Si, and were 0.43 eV (16%) from measured ones on average, and mostly too low.", "formation_energies": "They are VASP's, all lowered by 0.01 eV, which is our DFT code's difference from it on single points at a charge of +3, each with its own elements. That is because VASP's PAW files here are lighter."}, "values": {"host_band_gap_in_HSE06_eV": 2.5, "stable_charges": [3, 1], "further_charges_may_be_stable": true, "transition_levels": [{"charges": "+3/+1", "above_valence_band_eV": 1.59, "below_conduction_band_eV": 0.9}], "formation_energy_with_fermi_level_at_valence_band_top_eV": {"+3": -2.19, "+2": -0.27, "+1": 1.0}, "formation_energy_with_fermi_level_in_mid_gap_eV": 1.55, "growth_for_these_energies": {"favours_the_defect": "most", "chemical_potentials_from_elements_at_0_K_eV": {"Al": -0.07}, "in_equilibrium_with": ["the phases into which the crystal would decompose, in its place", "elemental Zn", "solid ZnSe from the Materials Project", "solid ZnAl₂Se₄ from the Materials Project"]}, "capture_of_a_carrier": {"charge_before": 1, "captures": "hole", "zero_phonon_line_eV": 1.27, "relaxation_energy_eV": 0.61, "mean_phonon_energy_meV": null, "huang_rhys_factor": null, "classical_barrier_to_nonradiative_capture_eV": null, "emission_peak_if_radiative_eV": 0.66, "emission_width_at_300_K_eV": null}}, "bader_charges": {"method": "Bader's partition of r²SCAN's density in our DFT code, on VASP's structures and spins, in units of e. They are usually much smaller than formal charges.", "by_the_cell's_charge": {"+3": {"guest": 2.26, "nearest_neighbours": [{"element": "Se", "count": 4, "mean_charge": -1.16, "in_the_perfect_crystal": -0.94}]}, "+1": {"guest": 2.16, "nearest_neighbours": [{"element": "Zn", "count": 1, "mean_charge": -0.17, "in_the_perfect_crystal": 0.84}, {"element": "Se", "count": 4, "mean_charge": -1.12, "in_the_perfect_crystal": -0.94}]}}}, "second_code": {"method": "Our DFT code repeated the stable states in r²SCAN as single points on VASP's structures and spins, with its own PAW files and its own energies of the elements. It then searched each for a lower electronic state, with the spin free and the atoms held. The structures, the band edges, any change in a larger supercell and any hydrogen-like estimate are taken from the first calculation, so those aren't checked.", "levels_above_valence_band": {"(+3/+1)": {"VASP_eV": 1.59, "dft_eV": 1.61, "difference_as_percent_of_the_gap": 0.6}}, "formation_energy_from_the_elements_in_mid_gap": {"VASP_eV": 1.5, "dft_eV": 1.49, "difference_as_percent": -0.7}, "search_by_charge": {"+3": "It found no state more than 0.05 eV lower.", "+1": "It found no state more than 0.05 eV lower."}}}, "HSE06": {"method": {"name": "HSE06 supercell at one k-point, with the atoms relaxed from where r²SCAN left them after a search in PBEsol, and corrected for its size, with r²SCAN's changes of energy in a larger supercell of 128 atoms", "program": "Our DFT code, after the semilocal runs in VASP 6.6.1, with our own scripts for the search, the relaxations and the size correction", "known_error": "As it's run here, against 9 measured levels of interstitials (all in Si or Ge), this method was 0.13 eV off on average, or 12% of the gap (28% at worst), where guessing mid-gap is 26% off. Any that it didn't find in the gap (2) count as at its edge. That missed our pass mark, since it lacked over a fifth of the levels. It gave no value for 1 more. The tests of the method as it's run here weren't blind: the calculation, and our rules for which values count, were refined after results on those cases had been seen, though nothing was fitted to them."}, "values": {"host_band_gap_eV": 2.5, "stable_charges": null, "transition_levels": [{"charges": "+3/+1", "above_valence_band_eV": 1.7, "below_conduction_band_eV": 0.8}, {"charges": "+1/0", "above_valence_band_eV": null, "below_conduction_band_eV": null}]}}, "DD-RSH-CAM": {"method": {"name": "DD-RSH-CAM supercell at one k-point, with the atoms relaxed from where r²SCAN left them after a search in PBEsol, and corrected for its size, with r²SCAN's changes of energy in a larger supercell of 128 atoms", "program": "Our DFT code, after the semilocal runs in VASP 6.6.1, with our own scripts for the search, the relaxations and the size correction", "known_error": "As it's run here, against 9 measured levels of interstitials (all in Si or Ge), this method was 0.23 eV off on average, or 20% of the gap (54% at worst), and mostly too high, where guessing mid-gap is 26% off. Any that it didn't find in the gap (2) count as at its edge. That missed our pass mark, since it lacked over a fifth of the levels. It gave no value for 1 more. The tests of the method as it's run here weren't blind: the calculation, and our rules for which values count, were refined after results on those cases had been seen, though nothing was fitted to them."}, "values": {"host_band_gap_eV": 3.2, "stable_charges": null, "transition_levels": [{"charges": "+3/+1", "above_valence_band_eV": 2.18, "below_conduction_band_eV": 1.03}, {"charges": "+1/0", "above_valence_band_eV": null, "below_conduction_band_eV": null}]}}}, "agreement": "This defect has no settled list of stable charges in HSE06 or DD-RSH-CAM, so the functionals aren't compared on those, or on whether it has donor or acceptor levels. The one level that can be compared is (+3/+1): r²SCAN, HSE06 and DD-RSH-CAM put it 64%, 68% and 68% of the way up their gaps, and differ by 4% of the gap. Levels that aren't settled in HSE06 and DD-RSH-CAM are left out of this comparison, and may differ more. These results aren't independent: the hybrids start from r²SCAN's structures and spins, or from each other's, and try no other charge, and r²SCAN takes HSE06's band edges.", "formation_energy_from_the_elements_in_mid_gap": {"about": "The guest comes from its element at 0 K, and any atom that it replaces returns to its own, so no compound limits their chemical potentials. The Fermi level is in the middle of HSE06's gap, and each method has its own lowest charge there. The elements have r²SCAN's structures and magnetic orders in each method, but for weak moments and moves worth under 0.05 eV, and any change that r²SCAN found in a larger supercell is added in each. Unless it's noted otherwise, the r²SCAN and rev-vdW-DF2 values are VASP's, shifted by our DFT code's difference from it on single points in r²SCAN. The HSE06 value comes from the same code and supercells as its levels, with no dispersion forces. The rev-vdW-DF2 value comes from single points in VASP on r²SCAN's structures and spins, at each charge within 0.5 eV of the lowest in r²SCAN. HSE06's and rev-vdW-DF2's formation energies haven't been checked against measurements.", "r²SCAN": {"program": "VASP, shifted towards our DFT code", "charge": 3, "energy_eV": 1.49}, "HSE06": {"no_value": "It isn't settled in this method."}, "rev-vdW-DF2": {"program": "VASP, shifted towards our DFT code", "charge": 3, "energy_eV": 1.53}, "agreement": {"on_the_sign": "they agree", "spread_eV": 0.04, "spread_as_percent_of_the_mean_size": 3}}, "explaining_quantities": {"about": "These are for the first supercell, and the charges that came out stable, except those whose energy is only an estimate. Each functional relaxes from the last one's structure, and stops once it's predicted to gain under 8 meV more (16 in r²SCAN, after its first step), so distances may be a few hundredths of an Å off its own minimum, or still the last one's. One k-point can split bonds that should be equal, by as much as 6% for a soft centre in a narrow gap, and so a splitting of that size doesn't show a real distortion. A guest's move off its site may be false too. Orbitals are Kohn–Sham ones at the supercell's one k-point, which misses the band edges, and count from that functional's own valence-band top with no correction for the cell's charge, so they aren't transition levels. The nearest atoms needn't all be bonded.", "host_band_edges_on_r²SCAN's_structure_with_the_mean_potentials_aligned": {"r²SCAN": {"valence_band_top_eV": 0.0, "conduction_band_bottom_eV": 1.95}, "HSE06": {"valence_band_top_eV": -0.34, "conduction_band_bottom_eV": 2.16}}, "host_static_permittivity_in_r²SCAN_principal_values": [9.2, 9.2, 9.2], "r²SCAN": {"moments_and_shares": "within VASP's atomic spheres", "by_charge": {"+3": {"nearest_atoms_Å": {"Se": [2.38, 2.39, 2.42, 2.42]}, "largest_move_of_a_host_atom_Å": 4.99, "the_cell's_moment_μB": 0, "highest_filled_orbital": {"eV": -0.23, "percent_on_the_guest": 0}, "lowest_empty_orbital": {"eV": 2.46, "percent_on_the_guest": 0}}, "+1": {"nearest_atoms_Å": {"Zn": [2.42], "Se": [2.47, 2.53, 2.53, 2.54]}, "largest_move_of_a_host_atom_Å": 2.83, "the_cell's_moment_μB": 0, "highest_filled_orbital": {"eV": 1.01, "percent_on_the_guest": 5}, "lowest_empty_orbital": {"eV": 2.72, "percent_on_the_guest": 4}}}}, "HSE06": {"moments_and_shares": "Hirshfeld's and Voronoi's, in our DFT code", "by_charge": {"+3": {"is_settled": false, "nearest_atoms_Å": {"Se": [2.39, 2.39, 2.42, 2.42]}, "largest_move_of_a_host_atom_Å": 4.99, "the_cell's_moment_μB": 0, "highest_filled_orbital": {"eV": -0.25, "percent_on_the_guest": 0}, "lowest_empty_orbital": {"eV": 3.02, "percent_on_the_guest": 0}}, "+1": {"is_settled": false, "nearest_atoms_Å": {"Zn": [2.44], "Se": [2.47, 2.53, 2.53, 2.55]}, "largest_move_of_a_host_atom_Å": 2.84, "the_cell's_moment_μB": 0, "highest_filled_orbital": {"eV": 1.28, "percent_on_the_guest": 11}, "lowest_empty_orbital": {"eV": 3.29, "percent_on_the_guest": 5}}}}, "DD-RSH-CAM": {"moments_and_shares": "Hirshfeld's and Voronoi's, in our DFT code", "by_charge": {"+3": {"is_settled": false, "nearest_atoms_Å": {"Se": [2.37, 2.37, 2.39, 2.39]}, "largest_move_of_a_host_atom_Å": 4.98, "the_cell's_moment_μB": 0, "highest_filled_orbital": {"eV": -0.25, "percent_on_the_guest": 0}, "lowest_empty_orbital": {"eV": 3.68, "percent_on_the_guest": 0}}, "+1": {"is_settled": false, "nearest_atoms_Å": {"Zn": [2.43], "Se": [2.46, 2.52, 2.52, 2.53]}, "largest_move_of_a_host_atom_Å": 2.87, "the_cell's_moment_μB": 0, "highest_filled_orbital": {"eV": 1.53, "percent_on_the_guest": 12}, "lowest_empty_orbital": {"eV": 3.97, "percent_on_the_guest": 5}}}}}, "structure": {"host": {"relaxed_in": "r²SCAN", "relaxed_by": "our DFT code", "cell": {"a": 11.404}, "sites": [["Mg", "4a", 0, 0, 0], ["Zn", "4b", 0.5, 0.5, 0.5], ["Zn", "24g", 0.0001, 0.25, 0.25], ["Se", "16e", 0.128, 0.128, 0.128], ["Se", "16e", 0.6251, 0.6251, 0.6251]], "starting_structure": "an ordered model of a disordered alloy, made by putting other elements into a structure from the Materials Project or the Crystallography Open Database and relaxing it with the learned potential PET-OMat"}, "defect_in_r²SCAN": {"supercell_vectors_Å": [[0.0, 11.404, 0.0], [-11.404, 0.0, 0.0], [0.0, 0.0, 11.404]], "the_16_nearest_atoms_from_the_guest_by_charge_Å": {"+3": [["Se", -1.36, -1.36, 1.42], ["Se", 1.35, 1.35, 1.44], ["Se", 1.39, -1.4, -1.4], ["Se", -1.4, 1.39, -1.4], ["Mg", -2.84, -2.84, -0.05], ["Zn", -2.87, 0.04, 2.84], ["Zn", 0.03, -2.87, 2.84], ["Zn", 2.88, -0.03, 2.85], ["Zn", -0.03, 2.88, 2.86], ["Zn", 2.88, -2.86, 0.01], ["Zn", -2.86, 2.89, 0.02], ["Zn", 2.87, -0.1, -2.88], ["Zn", -2.86, -0.02, -2.89], ["Zn", -0.1, 2.87, -2.88], ["Mg", 2.87, 2.87, 0.12], ["Zn", -0.02, -2.87, -2.89]], "+1": [["Zn", 1.32, 1.32, -1.53], ["Se", 1.15, 1.15, 1.86], ["Se", -1.86, 1.18, -1.25], ["Se", 1.18, -1.86, -1.24], ["Se", -1.47, -1.46, 1.47], ["Mg", 2.63, 2.63, 0.37], ["Zn", 2.68, -0.49, -2.72], ["Zn", -0.49, 2.68, -2.72], ["Zn", -0.33, 2.6, 3.15], ["Zn", 2.61, -0.33, 3.15], ["Zn", -3.21, 2.61, 0.25], ["Zn", 2.61, -3.21, 0.25], ["Zn", -0.33, -3.22, -2.66], ["Zn", -3.22, -0.32, -2.67], ["Zn", -0.26, -3.06, 2.97], ["Zn", -3.06, -0.26, 2.97]]}}}, "notes": {"on all the methods": ["Charges from +3 to +1 were calculated, in a supercell of 64 atoms whose images lie 11.4 Å apart. There, at one mean-value k-point, away from Γ, VASP relaxed 107 defect structures with PBEsol, and then, with r²SCAN, the best at each charge that the defect held. A relaxation stops, often at its first step in the second functional, once it is predicted to gain under 4 meV more in the first or 8 meV in the second (16 after its first step), and that gain is counted. One that runs out of steps may have up to 50 meV left. The size correction (after Kumagai and Oba) uses a static permittivity of 9.2. Of the structures in PBEsol, 72 began from random places, at charges of +3, +2 and +1. An earlier best structure at each such charge was also relaxed further in PBEsol, towards a tolerance of 0.2 meV. Where PBEsol left other forms near the best there, the lowest few were relaxed in r²SCAN too. Last, three in PBEsol began from the best structure of a nearby charge, which led to a lower state at a charge of +2. That stage, with its finds carried to nearby charges, lowered the first supercell's own state by 0.57 eV at +3, 0.59 eV at +2 and 0.72 eV at +1.", "Only its likeliest places and some random ones were calculated, so a lower one may have been missed.", "A guest that takes a host atom's site, and leaves that atom between the others, can count as this defect too, but the search often misses such forms. The values aren't compared with those of the two as separate defects, which may cost less.", "At a charge of +3 and +1 it has in effect taken one Zn's site in the first supercell, so the atom without a site is the host's.", "Only the nearest neighbours are listed, so longer bonds may be left out.", "Every value leaves out spin–orbit coupling, which in r²SCAN narrows the host's gap by 0.12 eV (6%).", "The host was relaxed with its symmetry kept. On a coarser k-mesh that both codes took, VASP's gap with the supercell's PAW files differs from our DFT code's in HSE06 by −0.019 eV (−0.7%), and in DD-RSH-CAM by −0.023 eV (−0.7%).", "DD-RSH-CAM's share of exact exchange comes from the electronic permittivity in r²SCAN, and wasn't made self-consistent. Fitted to the screening in the random-phase approximation on r²SCAN's bands, its inverse range is 1.22 Å⁻¹.", "The search can still miss a lower structure. In 91 settled defects of a random sample, twelve further random starting structures at each charge that they held lowered the least energy at some Fermi level by over 0.1 eV in 11, in r²SCAN's first supercell. The median of those falls was 0.4 eV (17% of the gap), and the largest 1.9 eV. Counting unstable charges too, 27 of 424 states fell by over 0.1 eV. This record's search had one more round than was tested there, and how often that still misses a structure wasn't measured.", "To scale any error here, 0.1 eV is 4% of this crystal's gap in HSE06. The tests and other runs of ours that the methods' notes cite mostly used earlier builds of the programs."], "on r²SCAN": ["Aligned by the mean electrostatic potential, HSE06's valence-band top lies 0.34 eV below r²SCAN's, and its conduction-band bottom 0.20 eV above r²SCAN's, whose gap is 1.95 eV with the supercell's settings. Unless it is said below, a deep level stays put while those edges move, so its depth changes by that edge's shift.", "With r²SCAN, VASP also relaxed the states that are stable or nearly so in a larger supercell, of 128 atoms whose images lie 16.1 Å apart, and corrected them likewise. That changed their energies by +0.10 eV at +3, +0.12 eV at +2 and +0.05 eV at +1. The results include those changes, while the structures and the relaxation that follows a capture are the first cell's. Any other charge takes the change of the nearest one that was repeated. Counting from the valence-band top, the first cell alone gave (+3/+1) at 1.62 eV; (+1/0) shallow, about 0.023 eV from the conduction-band bottom by a hydrogen-like model. Not all of that is settled.", "The level (+3/+1) takes more than one electron at once (negative U), and there the charge +2 lies 0.33 eV higher.", "At a charge of +3, it has 4 Se at 2.38 to 2.42 Å, and one Zn atom has moved 5.0 Å away from it. At a charge of +1, it has 1 Zn at 2.42 Å and 4 Se at 2.47 to 2.54 Å, and one Zn atom has moved 2.8 Å away from it.", "These energies put the crystal 8 meV per atom above its competing phases of other formulas, which is within the functional's error, so it is taken as level with them, which narrows the chemical potentials' range or fixes them. From its element at 0 K, whatever else that would form, it costs 0.07 eV less.", "At a charge of +1 the defect can capture a hole from the valence-band top, which frees 1.27 eV. The atoms then rearrange, by 18.6 amu^½ Å in mass-weighted distance, and give 0.61 eV to phonons, so the emission peaks at 0.66 eV. Of that relaxation, 0.16 eV is the correction for the cell's size, mostly for the ions' polarisation beyond it. The motion and its forces are only those within the cell. An atom moves by 1.5 Å or more, even to the nearest copy of the final structure. Any error in HSE06's gap passes into these energies. So this capture's relaxation may include a step from one well to another, which one pair of parabolas doesn't describe, and no phonon energy, Huang–Rhys factor, barrier or width is given. This capture is at the level (+2/+1), 1.27 eV above the valence-band top and 1.23 eV below the conduction-band bottom. That isn't among the levels above, since the state at a charge of +2 misses being stable by 0.33 eV where it comes nearest. In that state, with one unpaired electron and 34% of the atoms' spin on one Zn, it has 4 Se at 2.39 to 2.42 Å, and one Zn atom has moved 5.0 Å away from it. In our tests of an earlier version of this method in GaN, emission peaks were 0.15 to 0.9 eV too low, or 4 to 26% of its gap.", "No run was made at a negative charge, since the search stops where PBEsol shows no level of the defect's own for more electrons, so such a state isn't ruled out.", "No charge more negative than +1 was calculated. The defect may rearrange again to take more carriers, so which of those are stable isn't known.", "These numbers aren't settled, and are only for information. With the Fermi level at the valence-band top, the formation energy came out at 3.47 eV at a charge of 0. Counted from the valence-band top, the runs put the level (+1/0) at 2.47 eV.", "With the Fermi level less than 0.73 eV above the valence-band top its energy is below zero, so it would form until it had pushed the Fermi level back.", "The size correction reaches 1.7 eV in the first supercell, so the energy at a charge of +3 is less sure. HSE06 often makes so wide a gap too narrow, by a few tenths of an eV or, in the widest, by over 2 eV, so levels may lie further from one edge or both than is given, and one just inside the true gap may be missed. The edges' error also passes into the formation energies of charged states, and of those with a shallow or localised carrier.", "The chemical potentials rest on energies at 0 K in r²SCAN, by our DFT code, of the elements, the host and any competing phases, each relaxed within its symmetry and searched for lower magnetic states in small cells. Those phases were picked from lists of known and predicted crystals by earlier calculations and learned potentials' estimates, so one may have been missed. Unmeasured cells that seem to be only the host with a little of the guest weren't counted."], "on HSE06": ["Our DFT code then relaxed the perfect cell and three of the defect's structures in HSE06, on the same lattice. The perfect cell's atoms hardly moved. The valence-band top and the gap of 2.50 eV are HSE06's by our DFT code for the crystal's own cell, whose atoms were relaxed likewise, but on a k-mesh and with its symmetry kept. That hardly changed the gap.", "The study in r²SCAN has these doubts. No charge more negative than +1 was calculated. The defect may rearrange again to take more carriers, so which of those are stable isn't known. The hybrid started only from its structures, so a level beside a charge of 0 isn't settled here either.", "At each structure's end our DFT code searched for a lower electronic state, with the net spin free. The atoms were held in that search, so it can miss a state that is lower only once they have moved. For the states that count it found none more than 0.03 eV lower.", "With r²SCAN, VASP also relaxed the states that are stable or nearly so in a larger supercell, of 128 atoms whose images lie 16.1 Å apart, and corrected them likewise. That changed their energies by +0.10 eV at +3, +0.12 eV at +2 and +0.05 eV at +1. HSE06 wasn't run in that cell, and its energies at those charges are given the same changes. Any other charge takes the change of the nearest one that was repeated.", "As the Fermi level rises through the gap, the defect's charge seems to go from +3 to +1, then 0. (+3/+1) lies 1.70 eV above the valence-band top and 0.80 eV below the conduction-band bottom. It takes more than one electron at once (negative U), and there the charge +2 lies 0.34 eV higher. (+1/0) is shallow: no supercell had that charge, and a hydrogen-like model with a calculated band mass of 0.14 free-electron masses binds it by roughly 0.023 eV. No negative state was found to be stable in the gap.", "Counting from the valence-band top, the study from r²SCAN's energies, in the same gap, has (+3/+1) at 1.59 eV; (+1/0) shallow, about 0.023 eV from the conduction-band bottom by a hydrogen-like model. Not all of that study's levels are settled.", "At a charge of +3, it has 4 Se at 2.41 Å, and one Zn atom has moved 5.0 Å away from it. At a charge of +1, it has 1 Zn at 2.44 Å and 4 Se at 2.47 to 2.55 Å, and one Zn atom has moved 2.8 Å away from it.", "The defect's own relaxation in HSE06 gained 0.01 eV at +3, 0.01 eV at +2 and 0.02 eV at +1.", "The following capture's numbers are only for information, and aren't settled, since one of its two states isn't counted as stable. At a charge of +1 the defect can capture a hole from the valence-band top, which frees 1.35 eV. The atoms then rearrange, by 18.7 amu^½ Å in mass-weighted distance, and give 0.59 eV to phonons, so the emission peaks at 0.76 eV. Of that relaxation, 0.16 eV is the correction for the cell's size, mostly for the ions' polarisation beyond it. The motion and its forces are only those within the cell. An atom moves by 1.5 Å or more, even to the nearest copy of the final structure. Any error in HSE06's gap passes into these energies. So this capture's relaxation probably includes a step from one well to another, which one pair of parabolas doesn't describe, and no phonon energy, Huang–Rhys factor, barrier or width is given. This capture is at the level (+2/+1), 1.35 eV above the valence-band top and 1.14 eV below the conduction-band bottom. That isn't among the levels above, since the state at a charge of +2 misses being stable by 0.34 eV where it comes nearest. In that state, with one unpaired electron, it has 4 Se at 2.41 Å, and one Zn atom has moved 5.0 Å away from it.", "No run was made at a charge of 0, so a deeper state there isn't ruled out. No run was made at a negative charge, since the search stops where PBEsol shows no level of the defect's own for more electrons, so such a state isn't ruled out.", "HSE06 often makes so wide a gap too narrow, by a few tenths of an eV or, in the widest, by over 2 eV, so levels may lie further from one edge or both than is given, and one just inside the true gap may be missed."], "on DD-RSH-CAM": ["Our DFT code then relaxed the perfect cell and three of the defect's structures in DD-RSH-CAM, on the same lattice. The perfect cell's atoms moved by up to 0.01 Å, which gained 0.02 eV, and the defect's structures were given the same moves beforehand. The valence-band top and the gap of 3.20 eV are DD-RSH-CAM's by our DFT code for the crystal's own cell, whose atoms were relaxed likewise, but on a k-mesh and with its symmetry kept. That hardly changed the gap. DD-RSH-CAM's share of exact exchange falls from 100% at short range to 16% at long range, which is the inverse of the crystal's electronic permittivity, and is half way between at 0.4 Å.", "The study in r²SCAN has these doubts. No charge more negative than +1 was calculated. The defect may rearrange again to take more carriers, so which of those are stable isn't known. The hybrid started only from its structures, so a level beside a charge of 0 isn't settled here either.", "At each structure's end our DFT code searched for a lower electronic state, with the net spin free. The atoms were held in that search, so it can miss a state that is lower only once they have moved. For the states that count it found none more than 0.03 eV lower.", "With r²SCAN, VASP also relaxed the states that are stable or nearly so in a larger supercell, of 128 atoms whose images lie 16.1 Å apart, and corrected them likewise. That changed their energies by +0.10 eV at +3, +0.12 eV at +2 and +0.05 eV at +1. DD-RSH-CAM wasn't run in that cell, and its energies at those charges are given the same changes. Any other charge takes the change of the nearest one that was repeated.", "As the Fermi level rises through the gap, the defect's charge seems to go from +3 to +1, then 0. (+3/+1) lies 2.18 eV above the valence-band top and 1.03 eV below the conduction-band bottom. It takes more than one electron at once (negative U), and there the charge +2 lies 0.35 eV higher. (+1/0) is shallow: no supercell had that charge, and a hydrogen-like model with a calculated band mass of 0.14 free-electron masses binds it by roughly 0.023 eV. No negative state was found to be stable in the gap.", "Counting from the valence-band top, the study from r²SCAN's energies, in HSE06's gap of 2.5 eV, has (+3/+1) at 1.59 eV; (+1/0) shallow, about 0.023 eV from the conduction-band bottom by a hydrogen-like model. That puts (+3/+1) 0.90 eV below HSE06's conduction-band bottom. Not all of that study's levels are settled.", "At a charge of +3, it has 4 Se at 2.38 Å, and one Zn atom has moved 5.0 Å away from it. At a charge of +1, it has 1 Zn at 2.43 Å and 4 Se at 2.46 to 2.53 Å, and one Zn atom has moved 2.9 Å away from it.", "The defect's own relaxation in DD-RSH-CAM gained 0.02 eV at +3, 0.01 eV at +2 and 0.04 eV at +1.", "The following capture's numbers are only for information, and aren't settled, since one of its two states isn't counted as stable. At a charge of +1 the defect can capture a hole from the valence-band top, which frees 1.83 eV. The atoms then rearrange, by 18.7 amu^½ Å in mass-weighted distance, and give 0.65 eV to phonons, so the emission peaks at 1.18 eV. Of that relaxation, 0.17 eV is the correction for the cell's size, mostly for the ions' polarisation beyond it. The motion and its forces are only those within the cell. An atom moves by 1.5 Å or more, even to the nearest copy of the final structure. Any error in DD-RSH-CAM's gap passes into these energies. So this capture's relaxation may include a step from one well to another, which one pair of parabolas doesn't describe, and no phonon energy, Huang–Rhys factor, barrier or width is given. This capture is at the level (+2/+1), 1.83 eV above the valence-band top and 1.37 eV below the conduction-band bottom. That isn't among the levels above, since the state at a charge of +2 misses being stable by 0.35 eV where it comes nearest. In that state, with one unpaired electron, it has 4 Se at 2.38 Å, and one Zn atom has moved 5.0 Å away from it.", "No run was made at a charge of 0, so a deeper state there isn't ruled out. No run was made at a negative charge, since the search stops where PBEsol shows no level of the defect's own for more electrons, so such a state isn't ruled out."]}, "run_times": ["HSE06 single point, with a search for lower states, in our DFT code, 2 runs (64 to 65 atoms): 235 to 658 s each on 8 vCPUs (AMD EPYC, Intel Xeon).", "HSE06 relaxation, with a search for lower states, in our DFT code, 4 runs (64 to 65 atoms): 91 to 598 s each on 8 vCPUs (AMD EPYC, Intel Xeon).", "HSE06 band edges of the host in our DFT code (16 atoms): 20 s on 16 vCPUs (AMD EPYC).", "HSE06 relaxation of the host's own cell in our DFT code (16 atoms): 105 s on 8 vCPUs (Intel Xeon).", "HSE06 band edges of the host in our DFT code (16 atoms): 64 s on 8 vCPUs (AMD EPYC).", "DD-RSH-CAM single point, with a search for lower states, in our DFT code, 2 runs (64 to 65 atoms): 280 to 325 s each on 8 vCPUs (AMD EPYC).", "DD-RSH-CAM relaxation, with a search for lower states, in our DFT code, 4 runs (64 to 65 atoms): 210 to 1,369 s each on 8 vCPUs (AMD EPYC, Intel Xeon).", "DD-RSH-CAM band edges of the host in our DFT code (16 atoms): 48 s on 16 vCPUs (AMD EPYC).", "DD-RSH-CAM relaxation of the host's own cell in our DFT code (16 atoms): 224 s on 8 vCPUs (Intel Xeon).", "DD-RSH-CAM band edges of the host in our DFT code (16 atoms): 260 s on 8 vCPUs (Intel Xeon).", "HSE06 single point of a reference in our DFT code (1 atoms): 11 s on 8 vCPUs (AMD EPYC).", "r²SCAN single point, with a search for lower states, in our DFT code, 3 runs (64 to 65 atoms): 57 to 148 s each on 8 vCPUs (AMD EPYC, Intel Xeon).", "r²SCAN single point of a reference in our DFT code (1 atoms): 3 s on 8 vCPUs (AMD EPYC)."]}